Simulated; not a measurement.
{"formula": "Cs4TlPu3O12", "space_group": "C2/m", "property": "magnetic ground state among collinear orders", "method": {"name": "r²SCAN", "program": "dft", "known_error": "On compounds of Ce, Yb and the actinides in our tests, it told rightly whether a magnet has a net moment or is an antiferromagnet in 29 of 41, and gave moments to 30 of 43 that have no magnetic order."}, "notes": ["The moments are spins alone, and a site's is that within a sphere whose radius is about 0.4 of its atom's shortest bond.", "A label such as Pu2 counts that element's sites, in the structure's order.", "The values with spin–orbit coupling rest on a further run, with no atom moved and the spins started along c. All the others leave it out. A small change in an actinide's spin doesn't show that the coupling matters little.", "A partly filled 5f shell has several states in r²SCAN, and a calculation can end in one that is up to 0.1 eV per atom above the lowest, with another gap and another ranking of the magnetic orders. An order of the 5f electrons can distort a crystal far more here than it really does: in our tests it strained a cubic one by 3.5%.", "The moments on plutonium are the spins alone, without the orbital moment, which opposes the spin and is usually as large or larger. The real moments on plutonium, and their order, may be quite different, or they may vanish.", "r²SCAN puts the filled 5f levels of plutonium too high and the empty ones too low, so the real gap may be much wider than r²SCAN's, as it was by 1.5 to 2 eV in our tests of three dioxides."], "caution": "Some of these results are doubtful; see the notes after them.", "structure": {"cell": {"a": 8.926, "b": 12.69, "c": 7.751, "beta": 125.01}, "sites": [["Cs", "2a", 0, 0, 0], ["Cs", "2b", 0, 0.5, 0], ["Cs", "4f", 0.25, 0.25, 0.5], ["Tl", "2c", 0, 0, 0.5], ["Pu", "2d", 0, 0.5, 0.5], ["Pu", "4e", 0.25, 0.25, 0], ["O", "4g", 0, 0.2497, 0], ["O", "4i", 0.2932, 0, 0.4995], ["O", "8j", 0.1189, 0.3808, 0.7383], ["O", "8j", 0.1463, 0.1488, 0.7975]], "relaxed_in": "r²SCAN", "starting_structure": "a calculated one from the Alexandria database"}, "values": {"magnetic_order": "ferrimagnetic", "kind_of_order_is_decided_in_this_method": false, "net_moment_μB_per_formula_unit": 3.0, "magnetisation_T": 0.097, "site_moments_μB": {"Pu2": 1.79, "Pu1": -1.04, "O3": 0.03, "O1": -0.09, "O4": -0.09, "O2": 0.04}, "with_spin_orbit": {"sizes_of_spin_moments_μB": {"Pu": {"from": 0.96, "to": 1.61}}, "net_spin_moment_μB_per_formula_unit": 2.74}, "without_it_on_the_same_k_points": {"sizes_of_spin_moments_μB": {"Pu": {"from": 1.04, "to": 1.79}}, "net_spin_moment_μB_per_formula_unit": 3.0}, "list_of_orders_from_another_structure_or_filling": [{"order": "the ground state's order (spins opposed in none of the Pu2–Pu2 pairs at 4.46 Å and all of the Pu1–Pu2 pairs at 4.49 Å)", "energy_meV_per_magnetic_atom": -2.3}, {"order": "spins opposed in none of the Pu2–Pu2 pairs at 4.46 Å and half of the Pu1–Pu2 pairs at 4.49 Å", "energy_meV_per_magnetic_atom": -1.8}, {"order": "parallel spins", "energy_meV_per_magnetic_atom": 0}, {"order": "spins opposed in all of the Pu2–Pu2 pairs at 4.46 Å and all of the Pu1–Pu2 pairs at 4.49 Å", "energy_meV_per_magnetic_atom": 4.1}]}, "ground_state": {"method": "r²SCAN", "program": "dft", "energy_above_hull_meV_per_atom": 31}, "notes_on_the_results": {"notes": ["By their coarse meshes of k-points, the list's energies can be several meV off.", "The runs in the list of orders had another structure, spin state or filling of the orbitals than the ground state, so their energies don't measure the coupling of its spins.", "The crystal's structure is within 0.1 Å of space group I4/mmm.", "The crystal's relaxation began in space group Im-3m with 20 atoms in the primitive cell, and didn't keep that symmetry.", "The magnetic order is undecided, since the lowest states are too close to rank with confidence. One of them has opposed spins and no net moment, and the values are for another. Spins are parallel out to 4.46 Å, and opposed in all of the Pu1–Pu2 pairs at 4.49 Å and in all at 6.33 Å. The pairs that O bridges at over 140° are Pu–O–Pu at 4.46 Å (180°), all parallel; and Pu–O–Pu at 4.49 Å (180°), all opposed.", "This is the lowest state found from 20 collinear starts. The list's distances and energies, per Pu, are from rougher runs with fewer k-points, on one structure close to the final one. With the two compared states relaxed and with the full k-points, this state lies 2.3 meV per Pu below parallel spins. The list leaves out further states, from +5.6 up.", "The starting structure's symmetry leaves electrons in a partly filled degenerate level, so strains that split it were tried too, and led to this state.", "Parallel spins gain 99 meV per Pu on leaving the crystal's symmetry, under which the electrons share a degenerate level's orbitals equally. That comes from filling some of those orbitals rather than others, together with the distortion, and mostly from the filling if the atoms hardly move. The comparison of the orders allows for it.", "Spin–orbit coupling, which the search of orders leaves out, splits an f shell's levels by itself, so the real crystal may gain nothing by distorting."]}}